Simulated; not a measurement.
{"material": "monolayer MoTe₂ on Ta(110)", "family": "contacts to monolayer semiconductors", "design": {"channel": "MoTe2", "contact": "Ta", "face": null}, "system": "monolayer MoTe₂ on Ta(110)", "channel": "MoTe₂", "contact": "Ta", "contact_structure": "bcc", "contact_face": "(110)", "method": "One unstrained sheet on a slab of the contact, relaxed in r²SCAN+rVV10 by our DFT code, with 0.1 eV of Gaussian smearing, from a structure that the learned potential PET-MAD had chosen and relaxed. The free sheet's HSE06 band edges, with spin–orbit shifts from r²SCAN in VASP, are placed by the electrostatic potential at the sheet's innermost atoms. The values are the cells' weighted mean.", "check_against_measurements": {"summary": "Against published spectra of 18 monolayers on clean conductors (such as those of Bruix et al.), hole barriers were 0.20 eV off (root mean square, and 0.64 at worst), and the change from one channel to another 0.13 eV off, while three monolayer transistors' electron barriers (Xing et al. and Liu et al.) were 0.16 to 0.63 eV under the calculated ones. The change from one contact to another is much less sure: in those spectra it was 0.23 eV off, no better than predicting no change (0.20), and in devices, mostly of thicker flakes that were calculated as one sheet, it was 0.34 eV off against 0.42, a gain that rests on one laboratory's series, with only 5 of 14 large calculated changes measured at half their size or more. One more measured contact gave no result, as its relaxation didn't settle. A later comparison, with one spectrum each of MoSSe, WSSe, PtTe₂, phosphorene, arsenene and PbI₂ (such as that of Sakano et al.), was worse: their hole barriers were 0.38 eV off (0.73 for phosphorene), and a change of channel 0.41 eV, against 0.73 for predicting none. Beyond those, only the dichalcogenides of Mo and W, PtSe₂, InSe and GaSe were compared. The other properties, the metallic compounds and most of the other contacts weren't.", "properties": {"electron barrier": {"bar": "missed, with an error of 0.23 eV in a change of contact in spectra, against 0.20 for predicting no change, though it met the bar in devices and, over all the spectra, for a change of channel", "least_change_taken_as_resolved": "0.45 eV"}, "hole barrier": {"bar": "missed, with an error of 0.23 eV in a change of contact in spectra, against 0.20 for predicting no change, though it met the bar in devices and, over all the spectra, for a change of channel", "least_change_taken_as_resolved": "0.45 eV"}}, "failed": {"a barrier's change between two contacts, against spectra": "an error in a change of 0.23 eV, against a bar of 0.40 and 0.20 for predicting no change, though it beat that against devices"}}, "limits": "This is an ideal, clean and static contact to an undoped sheet, unlike a metal that is evaporated straight onto one. The free sheet's edges are moved rigidly, which leaves out the contact's screening of the gap and the mixing of their states. Barriers read from transistors can be far lower. Only pure Fe, Co and Ni have spin, and no charge density wave is looked for, though a contact's free top layer can relax into one. The sheet can shift one thin slab's work function by up to about 0.3 eV.", "caution": "Some of these results are doubtful; see the notes after them.", "definitions": "The electron barrier is the sheet's conduction edge less the Fermi level, and the hole barrier the Fermi level less its valence edge. The spacing is between the two facing planes of atoms. The work of separation parts the two without letting either relax.", "free_sheet": {"structure": "2H", "lattice_A": [3.539, 3.539], "ionisation_energy_eV": 5.079, "electron_affinity_eV": 3.703}, "values": {"electron_barrier_eV": 0.674, "hole_barrier_eV": 0.702, "work_function_of_slab_underside_eV": 4.941, "vacuum_level_change_on_adding_sheet_eV": -0.638, "rigid_work_of_separation_J_per_m2": 1.578, "spacing_between_outer_planes_A": 2.601}, "cells": [{"contact_thickness": "4 planes", "contact_strains": [0.0159, -0.0189], "area_A2": 130.14, "weight": 0.5, "values": {"electron_barrier_eV": 0.674, "hole_barrier_eV": 0.702, "work_function_of_slab_underside_eV": 4.932, "vacuum_level_change_on_adding_sheet_eV": -0.632, "rigid_work_of_separation_J_per_m2": 1.564, "spacing_between_outer_planes_A": 2.602}, "largest_force_eV_per_A": 0.023, "structure_from_learned_potential": {"cell_A": [[-10.616, 0.0, 0.0], [3.539, -12.259, 0.0], [0.0, 0.0, 27.186]], "symbols": ["Mo", "Te", "Te", "Mo", "Te", "Te", "Mo", "Te", "Te", "Mo", "Te", "Te", "Mo", "Te", "Te", "Mo", "Te", "Te", "Mo", "Te", "Te", "Mo", "Te", "Te", "Mo", "Te", "Te", "Mo", "Te", "Te", "Mo", "Te", "Te", "Mo", "Te", "Te", "Ta", "Ta", "Ta", "Ta", "Ta", "Ta", "Ta", "Ta", "Ta", "Ta", "Ta", "Ta", "Ta", "Ta", "Ta", "Ta", "Ta", "Ta", "Ta", "Ta", "Ta", "Ta", "Ta", "Ta", "Ta", "Ta", "Ta", "Ta", "Ta", "Ta", "Ta", "Ta", "Ta", "Ta", "Ta", "Ta", "Ta", "Ta", "Ta", "Ta", "Ta", "Ta", "Ta", "Ta", "Ta", "Ta", "Ta", "Ta", "Ta", "Ta", "Ta", "Ta", "Ta", "Ta", "Ta", "Ta", "Ta", "Ta", "Ta", "Ta", "Ta", "Ta", "Ta", "Ta", "Ta", "Ta", "Ta", "Ta"], "positions_A": [[-9.46, -17.882, 18.242], [-9.485, -15.692, 19.926], [-9.462, -15.623, 16.606], [-11.419, -14.573, 18.276], [-11.226, -12.616, 20.097], [-11.276, -12.586, 16.249], [-12.892, -11.552, 18.298], [-12.995, -9.536, 20.07], [-13.047, -9.533, 16.427], [-6.089, -17.673, 18.309], [-5.928, -15.74, 20.178], [-5.92, -15.77, 16.388], [-7.52, -14.624, 18.314], [-7.74, -12.63, 20.133], [-7.656, -12.622, 16.491], [-9.489, -11.623, 18.276], [-9.479, -9.609, 20.088], [-9.423, -9.582, 16.402], [-11.205, -8.554, 18.285], [-11.267, -6.538, 20.091], [-11.266, -6.583, 16.285], [-2.247, -17.649, 18.347], [-2.356, -15.688, 20.172], [-2.408, -15.716, 16.376], [-4.16, -14.902, 18.334], [-4.124, -12.689, 20.021], [-4.182, -12.686, 16.706], [-6.017, -11.543, 18.392], [-5.891, -9.541, 20.186], [-5.878, -9.625, 16.456], [-7.658, -8.71, 18.332], [-7.707, -6.508, 19.999], [-7.681, -6.509, 16.711], [-4.194, -8.501, 18.32], [-4.112, -6.497, 20.126], [-4.197, -6.466, 16.391], [-7.282, -9.362, 13.918], [-7.498, -6.487, 13.898], [-7.709, -3.589, 13.928], [-7.91, -0.688, 13.903], [-4.596, -10.095, 13.906], [-4.8, -7.228, 13.813], [-5.014, -4.361, 13.856], [-5.242, -1.492, 13.869], [-1.877, -10.851, 13.896], [-2.085, -7.975, 13.944], [-2.298, -5.066, 14.048], [-2.513, -2.208, 13.914], [0.864, -11.518, 14.003], [0.631, -8.619, 13.838], [0.452, -5.718, 13.861], [0.208, -2.864, 13.833], [-0.006, -0.003, 13.822], [2.082, -10.456, 11.617], [1.874, -7.572, 11.617], [-8.951, -4.687, 11.617], [-9.159, -1.803, 11.617], [-5.829, -11.177, 11.617], [-6.037, -8.293, 11.617], [-6.245, -5.408, 11.617], [-6.453, -2.524, 11.617], [-3.122, -11.898, 11.617], [-3.331, -9.014, 11.617], [-3.539, -6.129, 11.617], [-3.747, -3.245, 11.617], [-3.955, -0.361, 11.617], [-0.624, -9.735, 11.617], [-0.833, -6.85, 11.617], [-1.041, -3.966, 11.617], [-1.249, -1.082, 11.617], [0.833, -11.538, 9.218], [0.624, -8.653, 9.218], [0.416, -5.769, 9.218], [0.208, -2.884, 9.218], [-10.616, 0.0, 9.218], [-7.286, -9.374, 9.218], [-7.494, -6.49, 9.218], [-7.702, -3.606, 9.218], [-7.91, -0.721, 9.218], [-4.58, -10.095, 9.218], [-4.788, -7.211, 9.218], [-4.996, -4.327, 9.218], [-5.204, -1.442, 9.218], [-1.874, -10.816, 9.218], [-2.082, -7.932, 9.218], [-2.29, -5.048, 9.218], [-2.498, -2.163, 9.218], [-3.955, -0.361, 7.0], [-0.624, -9.735, 7.0], [-0.833, -6.85, 7.0], [-1.041, -3.966, 7.0], [-1.249, -1.082, 7.0], [2.082, -10.456, 7.0], [1.874, -7.572, 7.0], [-8.951, -4.687, 7.0], [-9.159, -1.803, 7.0], [-5.829, -11.177, 7.0], [-6.037, -8.293, 7.0], [-6.245, -5.408, 7.0], [-6.453, -2.524, 7.0], [-3.122, -11.898, 7.0], [-3.331, -9.014, 7.0], [-3.539, -6.129, 7.0], [-3.747, -3.245, 7.0]]}, "structure_after_dft": {"cell_A": [[-10.616, 0.0, 0.0], [3.539, -12.259, 0.0], [0.0, 0.0, 27.186]], "symbols": ["Mo", "Te", "Te", "Mo", "Te", "Te", "Mo", "Te", "Te", "Mo", "Te", "Te", "Mo", "Te", "Te", "Mo", "Te", "Te", "Mo", "Te", "Te", "Mo", "Te", "Te", "Mo", "Te", "Te", "Mo", "Te", "Te", "Mo", "Te", "Te", "Mo", "Te", "Te", "Ta", "Ta", "Ta", "Ta", "Ta", "Ta", "Ta", "Ta", "Ta", "Ta", "Ta", "Ta", "Ta", "Ta", "Ta", "Ta", "Ta", "Ta", "Ta", "Ta", "Ta", "Ta", "Ta", "Ta", "Ta", "Ta", "Ta", "Ta", "Ta", "Ta", "Ta", "Ta", "Ta", "Ta", "Ta", "Ta", "Ta", "Ta", "Ta", "Ta", "Ta", "Ta", "Ta", "Ta", "Ta", "Ta", "Ta", "Ta", "Ta", "Ta", "Ta", "Ta", "Ta", "Ta", "Ta", "Ta", "Ta", "Ta", "Ta", "Ta", "Ta", "Ta", "Ta", "Ta", "Ta", "Ta", "Ta", "Ta"], "positions_A": [[-9.548, -17.726, 18.254], [-9.526, -15.689, 20.056], [-9.513, -15.633, 16.474], [-11.3, -14.633, 18.298], [-11.274, -12.614, 20.088], [-11.33, -12.599, 16.3], [-13.042, -11.598, 18.323], [-13.045, -9.561, 20.1], [-13.11, -9.562, 16.428], [-6.01, -17.728, 18.314], [-5.972, -15.71, 20.129], [-5.946, -15.719, 16.487], [-7.703, -14.677, 18.325], [-7.792, -12.62, 20.104], [-7.694, -12.604, 16.545], [-9.548, -11.595, 18.265], [-9.529, -9.562, 20.07], [-9.476, -9.533, 16.481], [-11.301, -8.566, 18.286], [-11.33, -6.509, 20.05], [-11.349, -6.536, 16.348], [-2.446, -17.712, 18.387], [-2.399, -15.665, 20.142], [-2.434, -15.709, 16.448], [-4.186, -14.712, 18.343], [-4.178, -12.648, 20.128], [-4.225, -12.64, 16.592], [-5.974, -11.576, 18.4], [-5.958, -9.544, 20.178], [-5.954, -9.606, 16.5], [-7.697, -8.542, 18.345], [-7.78, -6.492, 20.13], [-7.722, -6.481, 16.583], [-4.226, -8.547, 18.338], [-4.184, -6.494, 20.11], [-4.286, -6.489, 16.496], [-7.254, -9.37, 13.892], [-7.494, -6.5, 13.815], [-7.706, -3.588, 13.889], [-7.925, -0.675, 13.825], [-4.587, -10.064, 13.879], [-4.782, -7.161, 13.835], [-5.024, -4.308, 13.858], [-5.26, -1.456, 13.868], [-1.878, -10.814, 13.875], [-2.085, -7.938, 13.899], [-2.276, -5.059, 13.933], [-2.516, -2.191, 13.846], [0.85, -11.553, 13.972], [0.666, -8.682, 13.845], [0.452, -5.783, 13.882], [0.237, -2.895, 13.865], [-0.018, -0.047, 13.83], [2.082, -10.456, 11.587], [1.874, -7.572, 11.587], [-8.951, -4.687, 11.587], [-9.159, -1.803, 11.587], [-5.829, -11.177, 11.587], [-6.037, -8.293, 11.587], [-6.245, -5.408, 11.587], [-6.453, -2.524, 11.587], [-3.122, -11.898, 11.587], [-3.331, -9.014, 11.587], [-3.539, -6.129, 11.587], [-3.747, -3.245, 11.587], [-3.955, -0.361, 11.587], [-0.624, -9.735, 11.587], [-0.833, -6.85, 11.587], [-1.041, -3.966, 11.587], [-1.249, -1.082, 11.587], [0.833, -11.538, 9.258], [0.624, -8.653, 9.258], [0.416, -5.769, 9.258], [0.208, -2.884, 9.258], [-10.616, 0.0, 9.258], [-7.286, -9.374, 9.258], [-7.494, -6.49, 9.258], [-7.702, -3.606, 9.258], [-7.91, -0.721, 9.258], [-4.58, -10.095, 9.258], [-4.788, -7.211, 9.258], [-4.996, -4.327, 9.258], [-5.204, -1.442, 9.258], [-1.874, -10.816, 9.258], [-2.082, -7.932, 9.258], [-2.29, -5.048, 9.258], [-2.498, -2.163, 9.258], [-3.955, -0.361, 7.025], [-0.624, -9.735, 7.025], [-0.833, -6.85, 7.025], [-1.041, -3.966, 7.025], [-1.249, -1.082, 7.025], [2.082, -10.456, 7.025], [1.874, -7.572, 7.025], [-8.951, -4.687, 7.025], [-9.159, -1.803, 7.025], [-5.829, -11.177, 7.025], [-6.037, -8.293, 7.025], [-6.245, -5.408, 7.025], [-6.453, -2.524, 7.025], [-3.122, -11.898, 7.025], [-3.331, -9.014, 7.025], [-3.539, -6.129, 7.025], [-3.747, -3.245, 7.025]]}}, {"contact_thickness": "5 planes", "contact_strains": [0.0159, -0.0189], "area_A2": 130.14, "weight": 0.5, "values": {"electron_barrier_eV": 0.674, "hole_barrier_eV": 0.702, "work_function_of_slab_underside_eV": 4.949, "vacuum_level_change_on_adding_sheet_eV": -0.645, "rigid_work_of_separation_J_per_m2": 1.593, "spacing_between_outer_planes_A": 2.599}, "largest_force_eV_per_A": 0.023, "structure_from_learned_potential": {"cell_A": [[-10.616, 0.0, 0.0], [3.539, -12.259, 0.0], [0.0, 0.0, 29.532]], "symbols": ["Mo", "Te", "Te", "Mo", "Te", "Te", "Mo", "Te", "Te", "Mo", "Te", "Te", "Mo", "Te", "Te", "Mo", "Te", "Te", "Mo", "Te", "Te", "Mo", "Te", "Te", "Mo", "Te", "Te", "Mo", "Te", "Te", "Mo", "Te", "Te", "Mo", "Te", "Te", "Ta", "Ta", "Ta", "Ta", "Ta", "Ta", "Ta", "Ta", "Ta", "Ta", "Ta", "Ta", "Ta", "Ta", "Ta", "Ta", "Ta", "Ta", "Ta", "Ta", "Ta", "Ta", "Ta", "Ta", "Ta", "Ta", "Ta", "Ta", "Ta", "Ta", "Ta", "Ta", "Ta", "Ta", "Ta", "Ta", "Ta", "Ta", "Ta", "Ta", "Ta", "Ta", "Ta", "Ta", "Ta", "Ta", "Ta", "Ta", "Ta", "Ta", "Ta", "Ta", "Ta", "Ta", "Ta", "Ta", "Ta", "Ta", "Ta", "Ta", "Ta", "Ta", "Ta", "Ta", "Ta", "Ta", "Ta", "Ta", "Ta", "Ta", "Ta", "Ta", "Ta", "Ta", "Ta", "Ta", "Ta", "Ta", "Ta", "Ta", "Ta", "Ta", "Ta", "Ta", "Ta"], "positions_A": [[-9.455, -17.88, 20.588], [-9.482, -15.689, 22.27], [-9.458, -15.619, 18.952], [-11.417, -14.568, 20.621], [-11.223, -12.612, 22.442], [-11.273, -12.582, 18.596], [-12.889, -11.549, 20.644], [-12.992, -9.531, 22.415], [-13.042, -9.528, 18.774], [-6.085, -17.67, 20.656], [-5.924, -15.737, 22.525], [-5.916, -15.768, 18.735], [-7.516, -14.621, 20.66], [-7.737, -12.627, 22.478], [-7.654, -12.619, 18.839], [-9.486, -11.619, 20.622], [-9.475, -9.606, 22.435], [-9.418, -9.58, 18.746], [-11.198, -8.551, 20.63], [-11.262, -6.536, 22.437], [-11.26, -6.578, 18.634], [-2.241, -17.644, 20.692], [-2.352, -15.685, 22.518], [-2.406, -15.712, 18.72], [-4.157, -14.898, 20.68], [-4.121, -12.685, 22.367], [-4.179, -12.683, 19.052], [-6.014, -11.54, 20.738], [-5.887, -9.538, 22.532], [-5.874, -9.622, 18.802], [-7.655, -8.709, 20.678], [-7.701, -6.505, 22.344], [-7.676, -6.506, 19.058], [-4.192, -8.497, 20.665], [-4.107, -6.493, 22.472], [-4.192, -6.462, 18.734], [-7.282, -9.362, 16.264], [-7.499, -6.487, 16.243], [-7.709, -3.589, 16.273], [-7.911, -0.689, 16.248], [-4.596, -10.096, 16.25], [-4.801, -7.23, 16.158], [-5.013, -4.362, 16.2], [-5.242, -1.493, 16.215], [-1.877, -10.852, 16.241], [-2.086, -7.975, 16.288], [-2.298, -5.066, 16.392], [-2.512, -2.207, 16.258], [0.863, -11.518, 16.346], [0.63, -8.619, 16.183], [0.451, -5.718, 16.205], [0.208, -2.864, 16.179], [-0.007, -0.003, 16.167], [2.082, -10.456, 13.965], [1.874, -7.572, 13.965], [-8.951, -4.687, 13.965], [-9.159, -1.803, 13.965], [-5.829, -11.177, 13.965], [-6.037, -8.293, 13.965], [-6.245, -5.408, 13.965], [-6.453, -2.524, 13.965], [-3.122, -11.898, 13.965], [-3.331, -9.014, 13.965], [-3.539, -6.129, 13.965], [-3.747, -3.245, 13.965], [-3.955, -0.361, 13.965], [-0.624, -9.735, 13.965], [-0.833, -6.85, 13.965], [-1.041, -3.966, 13.965], [-1.249, -1.082, 13.965], [0.833, -11.538, 11.602], [0.624, -8.653, 11.602], [0.416, -5.769, 11.602], [0.208, -2.884, 11.602], [-10.616, 0.0, 11.602], [-7.286, -9.374, 11.602], [-7.494, -6.49, 11.602], [-7.702, -3.606, 11.602], [-7.91, -0.721, 11.602], [-4.58, -10.095, 11.602], [-4.788, -7.211, 11.602], [-4.996, -4.327, 11.602], [-5.204, -1.442, 11.602], [-1.874, -10.816, 11.602], [-2.082, -7.932, 11.602], [-2.29, -5.048, 11.602], [-2.498, -2.163, 11.602], [-3.955, -0.361, 9.213], [-0.624, -9.735, 9.213], [-0.833, -6.85, 9.213], [-1.041, -3.966, 9.213], [-1.249, -1.082, 9.213], [2.082, -10.456, 9.213], [1.874, -7.572, 9.213], [-8.951, -4.687, 9.213], [-9.159, -1.803, 9.213], [-5.829, -11.177, 9.213], [-6.037, -8.293, 9.213], [-6.245, -5.408, 9.213], [-6.453, -2.524, 9.213], [-3.122, -11.898, 9.213], [-3.331, -9.014, 9.213], [-3.539, -6.129, 9.213], [-3.747, -3.245, 9.213], [-5.204, -1.442, 7.0], [-1.874, -10.816, 7.0], [-2.082, -7.932, 7.0], [-2.29, -5.048, 7.0], [-2.498, -2.163, 7.0], [0.833, -11.538, 7.0], [0.624, -8.653, 7.0], [0.416, -5.769, 7.0], [0.208, -2.884, 7.0], [-10.616, 0.0, 7.0], [-7.286, -9.374, 7.0], [-7.494, -6.49, 7.0], [-7.702, -3.606, 7.0], [-7.91, -0.721, 7.0], [-4.58, -10.095, 7.0], [-4.788, -7.211, 7.0], [-4.996, -4.327, 7.0]]}, "structure_after_dft": {"cell_A": [[-10.616, 0.0, 0.0], [3.539, -12.259, 0.0], [0.0, 0.0, 29.532]], "symbols": ["Mo", "Te", "Te", "Mo", "Te", "Te", "Mo", "Te", "Te", "Mo", "Te", "Te", "Mo", "Te", "Te", "Mo", "Te", "Te", "Mo", "Te", "Te", "Mo", "Te", "Te", "Mo", "Te", "Te", "Mo", "Te", "Te", "Mo", "Te", "Te", "Mo", "Te", "Te", "Ta", "Ta", "Ta", "Ta", "Ta", "Ta", "Ta", "Ta", "Ta", "Ta", "Ta", "Ta", "Ta", "Ta", "Ta", "Ta", "Ta", "Ta", "Ta", "Ta", "Ta", "Ta", "Ta", "Ta", "Ta", "Ta", "Ta", "Ta", "Ta", "Ta", "Ta", "Ta", "Ta", "Ta", "Ta", "Ta", "Ta", "Ta", "Ta", "Ta", "Ta", "Ta", "Ta", "Ta", "Ta", "Ta", "Ta", "Ta", "Ta", "Ta", "Ta", "Ta", "Ta", "Ta", "Ta", "Ta", "Ta", "Ta", "Ta", "Ta", "Ta", "Ta", "Ta", "Ta", "Ta", "Ta", "Ta", "Ta", "Ta", "Ta", "Ta", "Ta", "Ta", "Ta", "Ta", "Ta", "Ta", "Ta", "Ta", "Ta", "Ta", "Ta", "Ta", "Ta", "Ta"], "positions_A": [[-9.558, -17.715, 20.597], [-9.524, -15.683, 22.404], [-9.514, -15.626, 18.813], [-11.293, -14.63, 20.641], [-11.274, -12.608, 22.43], [-11.336, -12.597, 18.645], [-13.048, -11.595, 20.667], [-13.047, -9.555, 22.442], [-13.11, -9.556, 18.769], [-6.006, -17.719, 20.652], [-5.971, -15.706, 22.47], [-5.944, -15.713, 18.822], [-7.705, -14.679, 20.665], [-7.794, -12.616, 22.44], [-7.696, -12.602, 18.887], [-9.555, -11.583, 20.603], [-9.528, -9.558, 22.416], [-9.479, -9.526, 18.816], [-11.296, -8.568, 20.629], [-11.331, -6.502, 22.386], [-11.354, -6.531, 18.695], [-2.448, -17.718, 20.727], [-2.401, -15.663, 22.476], [-2.429, -15.706, 18.788], [-4.19, -14.701, 20.682], [-4.179, -12.645, 22.473], [-4.224, -12.633, 18.931], [-5.97, -11.576, 20.739], [-5.961, -9.539, 22.514], [-5.95, -9.602, 18.84], [-7.706, -8.537, 20.681], [-7.783, -6.49, 22.47], [-7.725, -6.477, 18.919], [-4.226, -8.536, 20.68], [-4.186, -6.489, 22.456], [-4.286, -6.484, 18.836], [-7.253, -9.372, 16.234], [-7.493, -6.496, 16.153], [-7.704, -3.588, 16.232], [-7.925, -0.675, 16.168], [-4.586, -10.068, 16.223], [-4.78, -7.168, 16.18], [-5.021, -4.31, 16.201], [-5.256, -1.455, 16.212], [-1.876, -10.81, 16.219], [-2.083, -7.94, 16.249], [-2.274, -5.059, 16.275], [-2.519, -2.19, 16.191], [0.848, -11.555, 16.317], [0.661, -8.679, 16.183], [0.449, -5.785, 16.229], [0.237, -2.894, 16.203], [-0.017, -0.045, 16.175], [2.082, -10.456, 13.923], [1.874, -7.572, 13.923], [-8.951, -4.687, 13.923], [-9.159, -1.803, 13.923], [-5.829, -11.177, 13.923], [-6.037, -8.293, 13.923], [-6.245, -5.408, 13.923], [-6.453, -2.524, 13.923], [-3.122, -11.898, 13.923], [-3.331, -9.014, 13.923], [-3.539, -6.129, 13.923], [-3.747, -3.245, 13.923], [-3.955, -0.361, 13.923], [-0.624, -9.735, 13.923], [-0.833, -6.85, 13.923], [-1.041, -3.966, 13.923], [-1.249, -1.082, 13.923], [0.833, -11.538, 11.603], [0.624, -8.653, 11.603], [0.416, -5.769, 11.603], [0.208, -2.884, 11.603], [-10.616, 0.0, 11.603], [-7.286, -9.374, 11.603], [-7.494, -6.49, 11.603], [-7.702, -3.606, 11.603], [-7.91, -0.721, 11.603], [-4.58, -10.095, 11.603], [-4.788, -7.211, 11.603], [-4.996, -4.327, 11.603], [-5.204, -1.442, 11.603], [-1.874, -10.816, 11.603], [-2.082, -7.932, 11.603], [-2.29, -5.048, 11.603], [-2.498, -2.163, 11.603], [-3.955, -0.361, 9.268], [-0.624, -9.735, 9.268], [-0.833, -6.85, 9.268], [-1.041, -3.966, 9.268], [-1.249, -1.082, 9.268], [2.082, -10.456, 9.268], [1.874, -7.572, 9.268], [-8.951, -4.687, 9.268], [-9.159, -1.803, 9.268], [-5.829, -11.177, 9.268], [-6.037, -8.293, 9.268], [-6.245, -5.408, 9.268], [-6.453, -2.524, 9.268], [-3.122, -11.898, 9.268], [-3.331, -9.014, 9.268], [-3.539, -6.129, 9.268], [-3.747, -3.245, 9.268], [-5.204, -1.442, 7.036], [-1.874, -10.816, 7.036], [-2.082, -7.932, 7.036], [-2.29, -5.048, 7.036], [-2.498, -2.163, 7.036], [0.833, -11.538, 7.036], [0.624, -8.653, 7.036], [0.416, -5.769, 7.036], [0.208, -2.884, 7.036], [-10.616, 0.0, 7.036], [-7.286, -9.374, 7.036], [-7.494, -6.49, 7.036], [-7.702, -3.606, 7.036], [-7.91, -0.721, 7.036], [-4.58, -10.095, 7.036], [-4.788, -7.211, 7.036], [-4.996, -4.327, 7.036]]}}], "notes_on_the_results": {"notes": ["the sheet is chemically bound, by over 1 J/m², so mixed states may lie in its gap, and the barriers only say where the free sheet's edges would lie"]}, "run_times": ["starting structure from the learned potential PET-MAD, 2 runs (104 to 121 atoms): 54 to 57 s each on 16 vCPUs (Intel Xeon).", "r²SCAN+rVV10 relaxation in our DFT code, 2 runs (104 to 121 atoms): 377 to 540 s each on 60 vCPUs (AMD EPYC).", "r²SCAN+rVV10 single point in our DFT code, 2 runs (104 to 121 atoms): 143 to 184 s each on 60 vCPUs (AMD EPYC).", "r²SCAN+rVV10 single points on the whole and its two parts in our DFT code, 2 runs (104 to 121 atoms): 208 to 228 s each on 60 vCPUs (AMD EPYC)."]}